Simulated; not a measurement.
{"formula": "GdLuO3", "space_group": "Pnma", "property": "dielectric response", "method": {"name": "r²SCAN finite displacements for the vibrations and the Born charges, by forces and Berry phases, and HSE06 perturbation theory for the electronic permittivity, at 0 K, in its magnetic order", "program": "dft", "known_error": "In our tests of this method on magnetic insulators in which HSE06 gave a value, most of them with a U, the electronic permittivity was typically 5% from the measured one (12 crystals, whose mean errors reached 10%), and the static one typically 7% (15, many measured at room temperature, whose mean errors reached 21%)."}, "notes": ["The indices and the reflectance, at normal incidence, hold well below the gap and above the vibrations, and the polarisability is by Clausius and Mossotti's relation. A single permittivity is a mean over directions, and the single index and the reflectance follow from the mean electronic permittivity. The principal indices are listed lowest first, and the birefringence is their spread.", "Tensors have x along a and y in the plane of a and b, and a Born tensor is that of the atom at its site's listed position, with a row for each direction of the field. An element's sites are numbered in the structure's order.", "The listed frequencies are harmonic, at Γ and transverse, with each degenerate set given once. Stability away from Γ wasn't calculated.", "The remaining notes are on the crystal's structure and ground state.", "The gap in r²SCAN is typically 20 to 30% too narrow, by our tests.", "r²SCAN can choose the wrong magnetic order, or give one to a crystal that really has none."], "caution": "Some of these results are doubtful; see the notes after them.", "values": {"static_permittivity": null, "electronic_permittivity": 4.02, "ionic_permittivity": null, "refractive_index": 2.01, "principal_refractive_indices": [1.971, 2.019, 2.027], "birefringence": 0.056, "reflectance_below_the_gap": 0.112, "electronic_polarisability_Å3_per_formula_unit": 8.23, "static_permittivity_tensor": null, "electronic_permittivity_tensor": [[4.08, 0, 0], [0, 3.89, 0], [0, 0, 4.11]], "born_charges_e": [{"site": "Gd", "mean": 3.92, "tensor": [[4.12, 0, 0.15], [0, 3.48, 0], [0.3, 0, 4.15]]}, {"site": "Lu", "mean": 3.83, "tensor": [[3.89, -0.12, 0.2], [-0.11, 3.73, 0.2], [0.1, 0.14, 3.87]]}, {"site": "O1", "mean": -2.6, "tensor": [[-2.26, 0, -0.51], [0, -2.73, 0], [-0.52, 0, -2.8]]}, {"site": "O2", "mean": -2.57, "tensor": [[-2.87, 0.29, 0.25], [0.33, -2.24, 0.12], [0.23, 0.1, -2.61]]}], "infrared_active_frequencies_cm-1": [27, 65, 85, 107, 128, 139, 144, 148, 152, 199, 200, 204, 230, 238, 266, 326, 340, 375, 383, 430, 453, 471, 480, 504, 530], "permittivity_that_each_adds": null, "other_optical_frequencies_cm-1": [52, 79, 94, 99, 102, 111, 117, 121, 143, 152, 178, 182, 233, 263, 287, 294, 342, 343, 382, 394, 414, 428, 435, 455, 464, 489, 514, 525, 529, 571, 639, 645], "highest_polar_longitudinal_frequency_cm-1": 644}, "structure": {"cell": {"a": 5.905, "b": 8.263, "c": 5.632}, "sites": [["Gd", "4c", 0.0563, 0.25, 0.4805], ["Lu", "4a", 0, 0, 0], ["O", "4c", 0.4319, 0.25, 0.6406], ["O", "8d", 0.191, 0.5742, 0.6874]], "relaxed_in": "r²SCAN", "starting_structure": "a calculated one from the Materials Project"}, "ground_state": {"method": "r²SCAN", "program": "dft", "energy_above_hull_meV_per_atom": 46, "magnetic_order": "antiferromagnetic"}, "notes_on_the_results": {"notes": ["Perturbation theory here doesn't take r²SCAN with spin, so the electronic permittivity is HSE06's, on the same structure. The field's k-mesh was a little too coarse. So HSE06's response is corrected by half of the change that PBEsol shows from that mesh to a converged one, since HSE06's electronic permittivity changed by about that share in our tests. Uncorrected, the mean electronic permittivity is 4.00.", "The static permittivity is too unsure to count as a result. A polar vibration, at 27 cm⁻¹, is too near zero to tell whether the crystal would distort, since for such a vibration a real frequency under 30 cm⁻¹ can't be told from an imaginary one. As calculated, the static permittivity would be 25.1 along a, 263 along b and 27.8 along c, with a mean of 105. The polar vibrations' mean frequency, weighted by what each adds and taken over inverse squares, is only roughly 29 cm⁻¹.", "The lowest optical vibration's kinetic energy is 65% O, 20% Lu and 16% Gd, and the highest one's 100% O.", "The structure's symmetry forbids piezoelectricity.", "For comparison, the crystal was relaxed again and calculated wholly in PBEsol. Its volume there is 1.6% smaller. That gives a mean electronic permittivity of 4.82 and no firm static one, with the lowest vibration at 24 cm⁻¹. That relaxation, and any run in PBEsol with phonons or Berry phases, count in this record's times, but not in its values.", "The remaining notes are on the crystal's structure and ground state.", "Another structure of this formula, one built by analogy with a form of GdErO₃, in space group C2, lies 35 meV per atom below the crystal."]}, "run_times": {"this_property": ["r²SCAN finite-difference Γ-point phonons with their ground state (20 atoms, 36 k-points, spin-polarised): 14 min on 16 vCPUs (AMD EPYC).", "r²SCAN single point with Berry-phase polarisation, 5 runs (20 atoms, 48 k-points, spin-polarised): 3.5 to 4.0 min each on 4 vCPUs (AMD EPYC), summing to 19 min.", "r²SCAN single point with Berry-phase polarisation, 13 runs (20 atoms, 48 k-points, spin-polarised): 94 s to 2.0 min each on 16 vCPUs (AMD EPYC), summing to 23 min.", "HSE06 single point (20 atoms, 12 k-points, spin-polarised): 47 s on 16 vCPUs (AMD EPYC).", "HSE06 DFPT permittivity and Born charges with their ground state (20 atoms, 12 k-points, spin-polarised): 20 min on 16 vCPUs (AMD EPYC).", "PBEsol single point, 3 runs (20 atoms, spin-polarised): from 25 s (36 k-points) to 97 s (150 k-points) on 4 vCPUs (AMD EPYC), summing to 3.6 min.", "PBEsol single point with band energies, 4 runs (20 atoms, 150 k-points, spin-polarised): from 28 s (bands at 15 k-points) to 55 s (bands at 72 k-points) on 16 vCPUs (AMD EPYC), summing to 2.7 min.", "PBEsol DFPT permittivity and Born charges with their ground state, 2 runs (20 atoms, spin-polarised): 86 s (12 k-points) and 4.2 min (36 k-points, 144-point k-mesh for the field's response in a reduced basis) on 16 vCPUs (AMD EPYC).", "PBEsol relaxation (20 atoms, 36 k-points, spin-polarised, 6 steps): 21 s on 16 vCPUs (AMD EPYC).", "PBEsol DFPT Γ-point phonons, permittivity and Born charges with their ground state (20 atoms, 36 k-points, 144-point k-mesh for the field's response in a reduced basis, spin-polarised): 31 min on 16 vCPUs (Intel Xeon).", "Together these used 27 vCPU-hours."]}}